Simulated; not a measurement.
{"formula": "SrPt2Ga2", "space_group": "P4/nmm", "property": "electric field gradients and quadrupole couplings", "method": {"name": "r²SCAN", "program": "dft", "known_error": "These runs use's own PAW data, which differ from the ground state's."}, "notes": ["The gradients are for atoms at rest. Vzz is the tensor's principal value of largest size. A coupling is the size of eQVzz/h, for the isotope's tabulated quadrupole moment Q (Stone, IAEA, INDC(NDS)-0833, 2021). A site's number counts its element's sites in the structure's order.", "Spin–orbit coupling is left out, which can move the gradients at and beside Pt. In our tests it moved some heavy elements' by next to nothing, and Bi's in Bi₂Se₃ by over half."], "caution": "Some of these results are doubtful; see the notes after them.", "values": {"sites": {"Sr": {"Vzz_1e21_V_per_m2": 1.2, "asymmetry": 0.0, "isotope": "87Sr", "quadrupole_coupling_size_MHz": 8.85, "highest_NQR_line_MHz": 1.48}, "Pt1": {"Vzz_1e21_V_per_m2": 19.8, "asymmetry": 0.0, "Vzz_axis": "along c"}, "Pt2": {"Vzz_1e21_V_per_m2": -8.43, "asymmetry": 0.0, "Vzz_axis": "along c (towards a neighbouring Ga)"}, "Ga1": {"Vzz_1e21_V_per_m2": -0.7, "asymmetry": 0.0, "isotope": "69Ga", "quadrupole_coupling_size_MHz": 2.88, "highest_NQR_line_MHz": 1.44}, "Ga2": {"Vzz_1e21_V_per_m2": -3.64, "asymmetry": 0.0, "isotope": "69Ga", "quadrupole_coupling_size_MHz": 15.1, "highest_NQR_line_MHz": 7.53}}}, "structure": {"origin_choice": 2, "cell": {"a": 4.42, "c": 10.131}, "sites": [["Sr", "2c", 0.25, 0.25, 0.2465], ["Pt", "2a", 0.75, 0.25, 0], ["Pt", "2c", 0.25, 0.25, 0.6278], ["Ga", "2b", 0.75, 0.25, 0.5], ["Ga", "2c", 0.25, 0.25, 0.877]], "relaxed_in": "r²SCAN", "starting_structure": "a calculated one from the Alexandria database"}, "ground_state": {"method": "r²SCAN", "program": "dft", "energy_above_hull_meV_per_atom": 0, "magnetic_order": "none"}, "notes_on_the_results": {"notes": ["By Löwdin's projections in the DFT code, Pt1's d orbitals hold 9.06 electrons, and dxy + dx²−y² − (dxz + dyz)/2 − dz² is −0.09, with z along the axis of Vzz; Pt2's d orbitals hold 9.03 electrons, and dxy + dx²−y² − (dxz + dyz)/2 − dz² is +0.01, with z along the axis of Vzz. These counts move charge from anions to cations, so they compare only between sites with like neighbours, and to about 0.03 electron. A positive imbalance makes Vzz more positive, but uneven p orbitals, which aren't counted, often outweigh it.", "The gradient at Pt1 and Pt2 is what is left of large parts that cancel.", "At Sr, Ga1 and Ga2, a coarser mesh of k-points may change the gradient by up to a quarter, or by 0.04 × 10²¹ V/m² where it is small.", "We haven't compared a gradient at Pt1 and Pt2 with measurement, so the known error doesn't cover it."]}, "run_times": {"this_property": ["r²SCAN single point with electric field gradients (10 atoms, 2,028 k-points): 61 s on 4 vCPUs (Intel Xeon).", "r²SCAN single point with electric field gradients on a coarser k-mesh as a check (10 atoms, 968 k-points): 70 s on 4 vCPUs (Intel Xeon).", "r²SCAN single point (10 atoms, 432 k-points): 24 s on 4 vCPUs (AMD EPYC).", "Together these used 10 vCPU-minutes."]}}